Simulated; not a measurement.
{"formula": "SrMnPoO6", "space_group": "P312", "property": "refractive index and optical absorption", "method": {"name": "r²SCAN by independent particles, moved to HSE06's gap, without excitons, local fields, phonons or spin–orbit coupling", "program": "dft", "known_error": "We have no test on magnets, and in our tests on 54 other crystals with direct gaps over 1.2 eV, it missed the refractive index measured below the gap by 3% on average."}, "notes": ["In a magnet one shift for all transitions is crude, and those within an ion's own shell, which colour many such crystals, are missing. If p, d or f levels of Po form a band edge, spin–orbit coupling mixes them, which can brighten a weak or forbidden transition, though not one that parity forbids, and can shrink the spread between polarisations.", "The onsets share the error of HSE06's gap. In our tests on 44 magnetic insulators of 3d metals, HSE06 missed the measured gap, mostly an edge of absorption, by 0.7 eV on average, and was usually too wide.", "The remaining notes are on the crystal's structure and ground state.", "Nearly all the compounds of Po from which the hull is built are copies of like elements' compounds, so a missing competing phase is likelier than usual.", "r²SCAN can choose the wrong magnetic order, or give one to a crystal that really has none."], "caution": "Some of these results are doubtful; see the notes after them.", "values": {"refractive_index_at_long_wavelengths": 2.13, "electronic_permittivity": 4.52, "refractive_index_at_589_nm": 2.23, "refractive_index_at_589_nm_by_polarisation": {"across c": 2.31, "along c": 2.05}, "birefringence_at_long_wavelengths": 0.206, "birefringence_at_589_nm": 0.254, "abbe_number": 14, "onset_of_direct_absorption_at_1_per_μm_eV": 3.27, "onset_above_band_gap_eV": 0.17, "onset_of_direct_absorption_at_10_per_μm_eV": 3.73, "direct_absorption_at_589_nm_per_μm": 0, "efficiency_of_an_ideal_solar_cell_0.5_μm_thick_by_direct_absorption_percent": 2.4}, "structure": {"cell": {"a": 5.222, "c": 5.413}, "sites": [["Sr", "1a", 0, 0, 0], ["Mn", "1d", "1/3", "2/3", 0.5], ["Po", "1f", "2/3", "1/3", 0.5], ["O", "6l", 0.0213, 0.3877, 0.7038]], "relaxed_in": "r²SCAN", "starting_structure": "a guess, made by putting other elements into another crystal's structure, with its cell estimated from like compounds, by learned potentials and a fit to DFT's volumes"}, "ground_state": {"method": "r²SCAN", "program": "dft", "energy_above_hull_meV_per_atom": 35, "magnetic_order": "antiferromagnetic"}, "notes_on_the_results": {"notes": ["Every transition is moved up by 1.27 eV, which makes the least direct gap 3.18 eV, as in HSE06. The band gap in HSE06 is 3.10 eV, and without phonons nothing is absorbed between the two.", "The transition across r²SCAN's least direct gap is weak: its Kane energy 2|p|²/m is 0.06 eV, as a mean over polarisations (0.09 across c and 0.00 along c). The first transition at that point whose mean Kane energy is 1 eV or more lies 1.25 eV higher.", "Some polarisation reaches 1 per μm at 3.21 eV, and at 3.62 eV all of them do, a spread of 0.41 eV. By axis, it is first reached at 3.24 eV across c and 3.62 eV along c.", "Up to 10 eV, the mean ε₂, smoothed by 0.1 eV, has peaks of 6.0 at 5.1 eV, 4.6 at 7.0 eV and 3.7 at 8.5 eV.", "Sunlight (AM1.5G) offers 1.4 mA/cm² above the band gap of 3.10 eV, of which a film 500 nm thick on a mirror, with no reflection at its front, absorbs 0.9 by direct transitions. With only the radiative loss of a perfect absorber with that gap, a film's efficiency would be 2.4%.", "The order of its spins splits polarisations that the given structure makes alike, so the spread of the onsets is unsure, and the birefringence may owe something to that order.", "The remaining notes are on the crystal's structure and ground state.", "A non-collinear magnetic order, of which none was calculated, is likely to be lower.", "Without a U, the gap in r²SCAN of a compound with moments on an open d shell can be several times too narrow."]}, "run_times": {"this_property": ["HSE06 single point (18 atoms, 32 k-points, spin-polarised): 52 s on 16 vCPUs (Intel Xeon).", "r²SCAN single point with independent-particle optics, 2 runs (18 atoms, 192 k-points, spin-polarised): 2.2 min (1 k-point for the optics, 47 empty bands) and 29 min (75 empty bands, k·p interpolation between the k-points) on 16 vCPUs (Intel Xeon).", "Together these used 8.5 vCPU-hours."]}}